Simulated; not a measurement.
{"formula": "La2PdAu3Zn4", "space_group": "P-4m2", "property": "plasma frequency and Fermi velocity", "method": {"name": "r²SCAN", "program": "The DFT code and BoltzTraP2 26.3.1", "known_error": "In our tests on 28 metals, its plasma frequencies missed the measured ones by 13% in the median and were mostly too high, most of all in the magnets Fe and FeSn, at 1.7 and 2.6 times the measured."}, "notes": ["BoltzTraP2 interpolated the bands from 660 irreducible k-points. The sums over the Fermi surface are at 300 K, without spin–orbit coupling. The plasma frequency is Drude's, unscreened. All electrons are taken to have one mean free path λ, which isn't calculated. Correlations that make electrons heavier are left out."], "structure": {"cell": {"a": 4.468, "c": 10.196}, "sites": [["La", "2g", 0, 0.5, 0.2451], ["Pd", "1a", 0, 0, 0], ["Au", "1b", 0.5, 0.5, 0], ["Au", "2g", 0, 0.5, 0.6315], ["Zn", "1c", 0.5, 0.5, 0.5], ["Zn", "1d", 0, 0, 0.5], ["Zn", "2g", 0, 0.5, 0.8793]], "relaxed_in": "r²SCAN", "starting_structure": "a calculated one from the Alexandria database"}, "values": {"plasma_frequency_eV": 4.22, "rms_fermi_velocity_1e5_m_per_s": 4.7, "resistivity_times_mean_free_path_1e-16_ohm_m2": 14.0, "lowest_plasma_frequency_eV": 3.11, "highest_plasma_frequency_eV": 4.68, "resistivity_times_mean_free_path_along_best_axis_1e-16_ohm_m2": 11.1, "resistivity_times_mean_free_path_along_worst_axis_1e-16_ohm_m2": 29.4}, "ground_state": {"method": "r²SCAN", "program": "dft", "energy_above_hull_meV_per_atom": 27, "magnetic_order": "none"}, "notes_on_the_results": {"notes": ["The plasma frequency is 4.68 eV in the ab plane and 3.11 along c, with a root mean square of 4.22. On their own k-mesh, these sums have 0.63 states per eV and atom at the Fermi level.", "The resistivity times λ is 11.1 × 10⁻¹⁶ Ω m² in the ab plane and 29.4 along c, with a harmonic mean of 14.0."]}, "run_times": {"this_property": ["r²SCAN single point with band energies (10 atoms, 256 k-points, bands at 50 k-points): 32 s on 4 vCPUs (Intel Xeon).", "r²SCAN single point with band energies, 6 runs (10 atoms, 256 k-points): from 13 s (bands at 115 k-points) to 36 s (bands at 320 k-points) on 16 vCPUs (AMD EPYC), summing to 2.7 min.", "BoltzTraP2, band interpolation and Boltzmann transport, 4 runs (10 atoms, 10 bands): from 5 s (50 irreducible k-points) to 8 s (660 irreducible k-points) on 4 vCPUs (AMD EPYC), summing to 24 s.", "Together these used 47 vCPU-minutes."]}}